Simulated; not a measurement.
{"formula": "Ag2ThBr8", "space_group": "C2/m", "property": "one free layer's structure and bands, and the energy to peel it off the crystal", "method": {"name": "r²SCAN+rVV10, with HSE06 for the gap that is marked so", "program": "dft", "known_error": "In our tests its exfoliation energies lay within the wide scatter of measurements for three crystals and 35% under the one measurement for a fourth, the gaps of 11 monolayers were on average a fifth narrower than tunnelling spectra give on a substrate (which itself narrows them), and the ionisation energies of three dichalcogenides were within 0.15 eV of the usual values on a substrate, so that with the narrow gaps their affinities came out 0.4 to 0.6 eV too large, while wide-gap BN's ionisation energy was 1.5 eV too small. Those tests were all without HSE06."}, "notes": ["Here k is in the reciprocal vectors of the layer's cell.", "The layer's other figures leave out spin–orbit coupling.", "The shortest contact between the crystal's layers is Br–Br.", "The layer was relaxed with about 14 Å of vacuum between its images, keeping its symmetry, and wasn't tested for distortions or unstable vibrations. Its cell is converged to about 0.3% by its stress, with any steps made between relaxations in fixed cells.", "The space group and the ground state are the bulk crystal's, as are the sizes of the errors in the later notes, though their warnings about the method hold for the layer too.", "The remaining notes are on the crystal's structure and ground state.", "The gap of a halide in r²SCAN+rVV10 is typically 25 to 35% too narrow, by our tests."], "caution": "Some of these results are doubtful; see the notes after them.", "structure": {"free_layer": {"layer_group_in_its_standard_setting": "p112/m", "cell": {"a": 7.003, "b": 10.449, "gamma": 106.25}, "columns": ["element", "x", "y", "height_Å"], "atoms": [["Ag", 0.4635, 0.8547, 0.0], ["Ag", 0.5365, 0.1453, 0.0], ["Th", 0.0, 0.0, 0.0], ["Br", 0.2869, 0.0881, -2.061], ["Br", 0.7131, 0.9119, -2.061], ["Br", 0.0766, 0.7438, 0.0], ["Br", 0.3884, 0.565, 0.0], ["Br", 0.6116, 0.435, 0.0], ["Br", 0.9234, 0.2562, 0.0], ["Br", 0.2869, 0.0881, 2.061], ["Br", 0.7131, 0.9119, 2.061]], "relaxed_in": "r²SCAN+rVV10"}, "bulk_crystal": {"cell": {"a": 10.885, "b": 10.73, "c": 6.936, "beta": 111.57}, "sites": [["Ag", "4i", 0.1457, 0, 0.604], ["Th", "2a", 0, 0, 0], ["Br", "4i", 0.2568, 0, 0.3273], ["Br", "4i", 0.4276, 0, 0.826], ["Br", "8j", 0.0848, 0.1918, 0.7952]], "relaxed_in": "r²SCAN+rVV10", "starting_structure": "a calculated one from the Alexandria database"}}, "values": {"exfoliation_energy_meV_per_Å2": 9.8, "exfoliation_energy_meV_per_atom": 62, "layer_band_gap_eV": 1.87, "layer_gap_is_direct": true, "layer_valence_top_at": "k = (0, 0.5)", "layer_conduction_bottom_at": "k = (0, 0.5)", "layer_band_gap_hse06_eV": 2.8, "layer_band_gap_with_spin_orbit_eV": 1.85, "layer_ionisation_energy_eV": 6.93, "layer_electron_affinity_eV": 5.06, "layer_magnetic_order": "none", "layer_thickness_between_outermost_nuclei_Å": 4.12, "layer_strain_when_freed_percent": {"least": -0.9, "greatest": 1.0}, "layer_spacing_in_the_crystal_Å": 5.36, "shortest_contact_between_layers_Å": 3.77}, "ground_state": {"method": "r²SCAN+rVV10", "program": "dft", "energy_above_hull_meV_per_atom": 84, "magnetic_order": "none"}, "notes_on_the_results": {"notes": ["Where the edges lie is less sure than the gap, since other valleys may come close.", "In HSE06, by the DFT code, at the same positions and without spin–orbit coupling, the layer's gap is 2.80 eV, direct or nearly so. The crystal's gap in HSE06 is 2.72 eV.", "In the DFT code's r²SCAN+rVV10, the layer's gap is 1.85 eV with spin–orbit coupling and 1.87 eV without."]}, "run_times": {"this_property": ["r²SCAN+rVV10 single point, 5 runs (11 atoms): from 15 s (60 k-points) to 37 s (12 k-points, cell with vacuum) on 4 vCPUs (Intel Xeon), summing to 1.7 min.", "r²SCAN+rVV10 single point, 4 runs (11 atoms, 60 k-points): 8 to 20 s each on 16 vCPUs (Intel Xeon), summing to 48 s.", "r²SCAN+rVV10 relaxation in a fixed cell, 5 runs (11 atoms, 12 k-points, cell with vacuum): from 11 s (4 steps) to 24 s (6 steps) on 16 vCPUs (Intel Xeon), summing to 86 s.", "r²SCAN+rVV10 single point with band energies, 4 runs (11 atoms, cell with vacuum): from 12 s (12 k-points, bands at 20 k-points) to 20 s (10 k-points, bands at 20 k-points) on 16 vCPUs (Intel Xeon), summing to 66 s.", "HSE06 single point with band energies (11 atoms, 6 k-points, bands at 3 k-points, cell with vacuum): 62 s on 32 vCPUs (Intel Xeon).", "HSE06 single point with band energies (11 atoms, 36 k-points, bands at 2 k-points): 23 s on 16 vCPUs (Intel Xeon).", "r²SCAN+rVV10+SOC single point with band energies (11 atoms, 6 k-points, bands at 12 k-points, cell with vacuum): 33 s on 16 vCPUs (Intel Xeon).", "Together these used 1.8 vCPU-hours."]}}